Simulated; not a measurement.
{"formula": "K2SbB3O8", "space_group": "P2_1/c", "property": "elastic stiffness", "method": {"name": "r²SCAN, from the stresses under strains of about 1% with the atoms relaxed, at 0 K", "program": "dft", "known_error": "In our tests of r²SCAN on semiconductors and insulators without moments, the bulk modulus was typically 6% from the measured one (167 crystals), and the shear modulus 4%, mostly too high (57)."}, "notes": ["The constants are the independent ones, in Voigt's notation, with x along a and y in the plane of a and b.", "The first three moduli are a polycrystal's, as Hill's means of Reuss's and Voigt's bounds, and they give the sound speeds and the Debye temperature. The hydrostatic bulk modulus is a single crystal's, in the limit of zero pressure. The minimum conductivity is Cahill's estimate of what vibrations alone would carry in the same solid fully disordered, at high temperature, and isn't the crystal's.", "An elastically stable crystal can still have unstable vibrations.", "The values leave out spin–orbit coupling.", "The remaining notes are on the crystal's structure and ground state.", "The gap in r²SCAN is typically 20 to 30% too narrow, by our tests."], "values": {"bulk_modulus_GPa": 57.6, "shear_modulus_GPa": 37.8, "young_modulus_GPa": 93.1, "poisson_ratio": 0.23, "elastically_stable": true, "elastic_constants_GPa": {"C11": 195, "C12": 17.7, "C13": 34.4, "C22": 111, "C23": 29.5, "C33": 88.0, "C44": 26.0, "C55": 43.4, "C66": 38.0, "C15": 24.4, "C25": 9.3, "C35": 10.4, "C46": 13.3}, "density_g_per_cm3": 3.42, "hydrostatic_bulk_modulus_GPa": 53.4, "bulk_modulus_bounds_GPa": [53.4, 61.9], "shear_modulus_bounds_GPa": [33.4, 42.3], "universal_anisotropy_index": 1.5, "bulk_over_shear_modulus": 1.52, "young_moduli_along_x_y_z_GPa": [172, 99.8, 75.1], "linear_compressibilities_along_x_y_z_per_TPa": [3.75, 6.69, 8.31], "longitudinal_sound_speed_km_per_s": 5.62, "transverse_sound_speed_km_per_s": 3.33, "mean_sound_speed_km_per_s": 3.68, "debye_temperature_K": 473, "minimum_lattice_thermal_conductivity_W_per_m_K": 1.3}, "structure": {"cell": {"a": 5.909, "b": 11.09, "c": 10.973, "beta": 103.23}, "sites": [["K", "4e", 0.2015, 0.1006, 0.4073], ["K", "4e", 0.2512, 0.1039, 0.0165], ["Sb", "4e", 0.3684, 0.6758, 0.7161], ["B", "4e", 0.1005, 0.1585, 0.7068], ["B", "4e", 0.2404, 0.7356, 0.4424], ["B", "4e", 0.3257, 0.5354, 0.1966], ["O", "4e", 0.0114, 0.7418, 0.8948], ["O", "4e", 0.05, 0.6278, 0.7088], ["O", "4e", 0.1571, 0.0466, 0.646], ["O", "4e", 0.2687, 0.6542, 0.1732], ["O", "4e", 0.303, 0.6459, 0.532], ["O", "4e", 0.3111, 0.2157, 0.7818], ["O", "4e", 0.4176, 0.7085, 0.9002], ["O", "4e", 0.4567, 0.5, 0.7394]], "relaxed_in": "r²SCAN", "starting_structure": "a measured one from the Crystallography Open Database"}, "ground_state": {"method": "r²SCAN", "program": "dft", "energy_above_hull_meV_per_atom": 0, "magnetic_order": "none"}, "run_times": {"this_property": ["r²SCAN relaxation in a fixed cell for the elastic constants, 9 runs (56 atoms, 36 k-points): from 34 s (6 steps) to 1.7 min (7 steps) on 16 vCPUs, summing to 11 min."]}}